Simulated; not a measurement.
{"formula": "SrAlSi2", "space_group": "P-3m1", "property": "orbital make-up of the electronic states", "method": {"name": "r²SCAN, with Löwdin's projections of the states", "program": "our DFT code", "known_error": "In our tests on 61 crystals, our DFT code and VASP agreed within 0.05 eV on a centre and 1 point on a share nine times in ten, but another choice of orbitals often changes a share by 10 to 60% of itself, and typically moves a centre by 0.1 eV, or by 0.3 for an early metal's d and 0.7 for a metal's p."}, "notes": ["Our DFT code projects the states on free atoms' orbitals, made orthogonal by Löwdin's method, and our own script averages over energy, so counts and shares are approximate.", "A shell's centre is the mean energy of the middle 80% of its filled states, over all its element's atoms, and its marks are the means around their 10% and 90% points. Its count includes its share of the bonds, so a formally empty shell has one too.", "Energies are from the Fermi level, and states are counted down to −17 eV. A shell may have gaps between its marks, so its centre is a mean and needn't be a level. Weight in a distant band can pull a mark far out, and the centre too.", "Densities of states are of both spins, and are converged to about 5%, except beside narrow peaks and in dips. Those at the Fermi level are averaged over about 0.1 eV, so beside a steep edge they take in its tail.", "The rest of the states lies in shells that aren't named, such as most elements' outer s, or in no orbital, as between the atoms. Most metals' empty p shells aren't projected on, so their neighbours' counts and shares take in part of that weight.", "The empty d shell of Sr is projected on for the shares, and not for the counts.", "The d shell of Sr is wide enough to take in part of the neighbours' states, so its weight at the Fermi level can be too high."], "structure": {"cell": {"a": 4.116, "c": 12.49}, "sites": [["Sr", "2c", 0, 0, 0.2003], ["Al", "2d", "1/3", "2/3", 0.4264], ["Si", "2d", "1/3", "2/3", 0.0303], ["Si", "2d", "1/3", "2/3", 0.6336]], "relaxed_in": "r²SCAN", "starting_structure": "a calculated one, made by putting other elements into a structure from the Materials Project or the Crystallography Open Database and relaxing it with the learned potential PET-OMat"}, "values": {"filled_shells": {"Al 3p": {"electrons_per_atom": 2.0, "centre_eV": -4.41, "lower_mark_eV": -9.0, "upper_mark_eV": -1.5}, "Si 3p": {"electrons_per_atom": 3.3, "centre_eV": -2.93, "lower_mark_eV": -6.5, "upper_mark_eV": -0.9}}, "states_at_the_fermi_level_per_eV_per_atom": 0.16, "mean_states_per_eV_per_atom_in_ranges_from_the_fermi_level": {"−1.5 to 0 eV": 0.36, "−0.3 to 0 eV": 0.2, "0 to 0.3 eV": 0.12, "0 to 1.5 eV": 0.27}, "shares_at_the_fermi_level_percent": {"Si 3p": 46, "Sr 4d": 32, "Al 3p": 4, "the rest": 18}, "states_at_the_fermi_level_per_eV_per_atom_of_its_element": {"Sr 4d": 0.21, "Al 3p": 0.024, "Si 3p": 0.15}}, "ground_state": {"method": "r²SCAN", "program": "our DFT code", "energy_above_hull_meV_per_atom": 14, "magnetic_order": "none"}, "notes_on_the_results": {"notes": ["Within 1.5 eV of the Fermi level the density of states, per eV and atom and averaged over about 0.1 eV, is highest (0.64) at −1.35 eV. Within 1.5 eV of the Fermi level it is lowest (0.12) at +0.25 eV."]}, "run_times": {"this_property": ["Our DFT code, r²SCAN single point with density of states, 2 runs (8 atoms, 300 k-points, 1,944-point k-mesh for the density of states): 9 to 11 s each on 16 vCPUs (AMD EPYC).", "Of these, the runs added for the analysis of the shells (methods run: r²SCAN) used 2.9 vCPU-minutes.", "Of these, the runs added for the analysis of the Fermi level (methods run: r²SCAN) used 2.4 vCPU-minutes.", "A calculation may also rest on runs that weren't added for it."]}}